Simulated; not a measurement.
{"film": "amorphous InGaZnO₄ of low density (4.75 g/cm³)", "defect": "a proton", "series": "Protons in whole cells of amorphous In–Ga–Zn oxides, from film to film", "method": "Plane-wave PAW DFT in our DFT code, at the one k-point (¼, ¼, ¼) and at the film's own fixed lattice. r²SCAN found the structures, with the middle of a smooth cutoff at 330 eV in the searches and then at 540 eV. HSE06, DD-PBE0 and HISS are single points at those structures, at 510 eV. DD-PBE0 has 1/ε∞ = 0.337 of exact exchange, by the film's calculated ε∞, and HISS is a double range-separated hybrid. An even number of electrons was relaxed without spin, and then tested for a lower magnetic state in r²SCAN, but not in the hybrids. \"HSE06, relaxed\" has each structure converged again in HSE06. The search alone was at the k-point (½, ½, ½). A site is named by the metals about its O in the perfect film. The proton was relaxed from three starts on every O, and from more on the lower ones, with no anneal of the film. The hydride was relaxed in holes throughout the cell, and again about the lowest. A minimum or a hop wasn't kept if its atoms that move over 0.5 Å are 20 or more, and form a chain across the cell, and so join their own images. A glass can relax for good when it's disturbed. So at low or limiting minima the defect was undone and the film relaxed, and any gain of over 0.05 eV was added back there, and at each minimum that is nearer to that film than to the first. That test can miss a gain, so a low site may still owe some of its depth to one. It can also find a gain that a form hadn't taken, which puts that form too high. At −1, H was also searched throughout the cell as a hydroxyl beside two electrons that metals trap, mostly by drawing two metals together as the O between them made way. That search was at (¼, ¼, ¼), and passed over any form whose undoing left the glass itself lower. Each such form has its own correction for images. It had no hops, so how fast it arises is unknown. The table's energies are r²SCAN single points at 540 eV on the search's structures. An O's lowest minimum may also be one that the search for hops came upon, and the low sites were searched hardest. The cell's lowest were relaxed again at 540 eV. A linear fit of ours, of the hybrids' energies to interatomic distances, then picked any further minima of charge +1 that a hybrid might put under the lowest, and up to three of those were converged too. One was passed over if it lay in another relaxed film, or if its own or a neighbour's undoing showed a gain in r²SCAN, or by that fit one of over half its depth in a hybrid. No value is the fit's. A formation energy has the Fermi level at the same method's conduction edge, with the atoms at rest, counts O from ½O₂ and H from ½H₂, and has Kumagai and Oba's correction for a charge's images, as the mean over the cell's converged structures at that charge. The level is the Fermi level at which the lowest forms that were found at the two charges tie, wherever they lie in the cell. It's counted from that edge, so one in the gap is negative. Lengths, charges and harmonic wavenumbers are r²SCAN's. In, Ga and Zn count as bonded to O within 2.65, 2.35 and 2.5 Å, and to H within 2.45, 2.2 and 2.25. A bond to O is broken or made if it passes that by 0.15 Å on both sides.", "film's_making": "The film is modelled by 8 cubic, periodic and stoichiometric cells of 168 atoms, with no surface and no hydrogen of their own. A learned potential cooled each from a melt, at 10 K/ps from 1,900 to 700 K, in a swollen box that it then released, which left it less dense, with wider voids. r²SCAN relaxed the cells to zero pressure, though a cube keeps a shear stress of about 1 GPa, and aged them: it put a vacancy (neutral, and +2) or a proton at each O, or a hydride beside each metal atom, relaxed, undid that and relaxed again, and kept any form that was over 0.04 eV lower with no O–O or metal–metal bond. A wider search can still find lower ones. A sputtered or ALD film isn't made so, and its structure may differ.", "known_errors": "In six cells of different compositions, r²SCAN's search for the proton went on with more starts at every O and about 70% more hops, which lowered the lowest site in one, by 0.06 eV. An anneal by a learned potential, of 32 ps at up to 900 K, then led to a deeper site in two, by 0.12 and 0.18 eV (9 and 15% of the long-range barrier), or in all six, by up to 0.5, if changes that span the cell count. None of those cells was of lowered density. Some of a site's depth in a hybrid may be a gain of the film's that r²SCAN lacks. The remaining tests were of defects at single sites in such films. Forms in five compositions were relaxed again in cells eight times as large, in r²SCAN at the lower cutoff and with no new search. Some bare vacancies then gave their electrons to the band, and fell by 0.4 to 1.5 eV (30% of r²SCAN's gap or more), so the small cell can hold forms that a film wouldn't. They were all three neutral ones whose filled level lay within 0.3 eV of the conduction edge, three of 13 from there to 0.7, and seven of nine at +1 within 0.6, but none of 13 deeper forms. With electrons kept at the defect, 39 levels moved by 0.05 eV (root mean square; 4% of that gap), and 81 formation energies by 0.06, but 20 others, in which more than five atoms move over 0.5 Å, by 0.18 (15%). At the same structures, 16 r²SCAN levels differed in VASP by 0.04 eV, and 40 formation energies by 0.07 (root mean squares; 3 and 5% of the gap). From each method's conduction edge, 29 levels lay on average 0.57 eV higher in r²SCAN than in the RPA with G₀W₀'s edge, and 0.40 higher in HSE06 (19 and 14% of G₀W₀'s gap). DD-PBE0's and HISS's differed from the RPA's by 2 and 5% of it (root mean squares), though their gaps are 17% wider. Those tests were made before the hydroxyl was searched at −1. With about twice the starts its energy stayed within 0.05 eV at 17 of 24 sites, fell at six, by up to 0.3 eV (about 25% of r²SCAN's gap), and rose at one, by 0.4. A site then also starts from the whole cell's other minima, which lowered about one in eight, by a median of 0.3 eV and up to 1.2. Others may be missed by as much. In cells eight times as large, 20 forms with two electrons trapped beside one H were relaxed again too. Five of the nine whose filled level lay over r²SCAN's conduction edge or within 0.3 eV of it gave them to the band, but none of 11 deeper ones. With their electrons kept, their levels moved by 0.05 eV (root mean square; 3% of r²SCAN's gap). With the hydroxyl, 13 r²SCAN levels differed in VASP by 0.02 eV (2% of the gap), and 11 lay on average 0.57 eV over the RPA's, HSE06's 0.36 over, DD-PBE0's 0.04 under and HISS's 0.06 over (19, 12, 1 and 2% of G₀W₀'s gap). The correction for images puts its whole charge at the H, which by a model of two point charges lowers its level by about 0.02 eV.", "lab_check": "We found no measured thermodynamic level or formation energy of this defect in an amorphous film, so those and their trends with composition are unchecked. r²SCAN and HSE06 make H a shallow donor in crystalline ZnO, In₂O₃ and β-Ga₂O₃, as H or muonium is observed to be, while DD-PBE0 and HISS put its (+1/−1) level 0.3 eV under β-Ga₂O₃'s conduction edge. In dense amorphous InGaZnO₄ each method makes the lowest H⁺ stabler than the lowest H⁻ up to the conduction edge, in all eight cells, and in HSE06 no neutral atom was stable at any of 58 sites, as measured carriers and muons imply. A hydroxyl beside two trapped electrons, which was searched after that check, is stabler than the cell's lowest H⁺ at the edge in one of them in DD-PBE0 and HISS, and in none in r²SCAN or HSE06. With no bar set, H⁻'s filled level there (at the 50 or so sites where it stood out from the valence band) was on average 27% shallower in HSE06 than a measured state that grows with H but may be OH's, and 3 to 6% deeper in HISS and DD-PBE0. Five of hydrogen's harmonic wavenumbers in crystalline ZnO and In₂O₃ were 5.3% from measured ones in r²SCAN (root mean square, with the stretches' anharmonicity taken out), which just misses our bar of 5%. HSE06's gap of amorphous InGaZnO₄ is 21% under measured ones, and DD-PBE0's and HISS's are 8 to 9% over.", "cell": {"name": "cell 8", "atoms": "In24 Ga24 Zn24 O96", "side_Å": 13.98, "film's_density_g/cm³": 4.75, "defects_per_cm³": "4e+20"}, "table_in_r²SCAN": {"columns": "the O and its metals; and at its lowest minimum, H's distances to that O and to the next in Å, the furthest move of an atom of the film in Å, and the energy. Energies are in eV, over the table's lowest.", "rows": ["72 InGaZn 0.988 1.65 1.9 0.71", "73 In2GaZn 0.979 1.98 0.9 1.43", "74 InGaZn 0.965 2.52 1.1 0.61", "75 In2Ga 0.967 3.03 0.2 1.53", "76 In2Ga 0.966 2.97 0.5 1.33", "77 In2Zn 0.969 2.76 0.4 1.16", "78 InGa2 0.976 1.97 0.4 1.23", "79 In3 0.972 2.33 0.5 1.30", "80 In2GaZn 1.013 1.61 0.5 1.39", "81 Ga2Zn 0.979 2.12 3.0 1.24", "82 GaZn2 0.967 2.93 0.7 0.92", "83 InGaZn2 0.968 2.13 0.9 0.85", "84 InGaZn 0.986 1.71 1.1 1.52", "85 InGaZn 0.979 2.16 0.5 1.55", "86 InGaZn2 1.020 1.62 2.2 0.79", "87 InGa2 1.046 1.47 1.1 1.67", "88 In2Zn2 0.997 1.72 1.1 1.00", "89 GaZn2 0.968 3.02 0.3 1.51", "90 InGaZn2 0.967 2.32 0.8 1.11", "91 In2Ga 0.968 2.83 0.2 1.78", "92 InGaZn 0.973 2.77 0.2 1.79", "93 InGaZn 1.001 1.76 2.6 1.00", "94 GaZn2 0.967 3.17 0.4 1.19", "95 GaZn2 0.985 2.05 1.1 0.63", "96 Ga3 1.001 1.73 0.8 1.39", "97 InZn2 0.970 2.70 0.3 0.45", "98 In2Zn 0.971 2.68 0.5 1.27", "99 In2Ga 0.982 1.81 1.3 0.71", "100 InGaZn2 1.009 1.75 1.6 1.33", "101 In2Ga 0.972 2.70 0.5 1.46", "102 InGa2 0.965 2.83 0.3 1.20", "103 In2Ga 0.967 2.69 0.5 1.23", "104 In3Zn 0.998 1.82 0.8 1.35", "105 InGa2 0.969 2.73 0.2 1.59", "106 InGaZn 0.971 2.72 0.5 1.47", "107 In3Zn 1.029 1.54 0.6 1.42", "108 Ga3 0.994 1.74 1.6 0.92", "109 InGaZn 0.988 1.95 1.0 1.10", "110 InGa2 0.983 2.06 0.8 1.47", "111 InGaZn 0.976 2.57 0.3 1.71", "112 In2Zn 0.979 1.91 0.5 0.76", "113 In2Zn 0.967 2.78 0.2 0.89", "114 InGa2 0.975 2.70 0.4 2.02", "115 InZn3 0.986 1.82 1.4 1.23", "116 InGaZn 0.981 1.99 2.2 1.44", "117 In2Ga 1.019 1.62 0.8 0.94", "118 InGaZn 0.968 2.40 0.3 1.03", "119 InGaZn 0.968 2.23 0.3 0.78", "120 In2Zn2 0.985 1.99 1.1 1.00", "121 In2Ga 0.970 2.62 0.4 1.28", "122 Ga2Zn2 0.970 2.92 0.4 1.36", "123 In2Ga 0.971 2.30 1.7 1.31", "124 GaZn2 0.993 1.68 0.8 1.23", "125 InGaZn2 0.970 2.45 1.0 1.29", "126 InGaZn 1.045 1.48 1.2 0.93", "127 In2Ga 1.026 1.52 0.4 1.38", "128 Ga2Zn 0.977 2.11 0.5 1.37", "129 GaZn2 0.999 1.64 2.5 0.96", "130 Ga2Zn 0.968 2.58 0.8 1.25", "131 InGaZn 0.972 2.53 0.8 1.32", "132 InGaZn2 1.010 1.74 3.2 0.27", "133 In2Zn2 0.989 1.71 1.3 1.00", "134 Ga2Zn 1.002 1.69 2.2 0.62", "135 GaZn2 0.968 2.46 0.3 1.13", "136 Ga2Zn 0.963 2.99 1.0 1.00", "137 In3Zn 0.969 2.17 1.5 0.68", "138 In2GaZn 1.059 1.42 0.8 1.46", "139 InZn2 0.972 2.47 0.2 0.82", "140 InGaZn 0.970 2.78 0.3 1.53", "141 In2Ga 1.007 1.60 0.8 1.31", "142 In2Ga 1.012 1.60 0.3 1.30", "143 In2Zn2 1.055 1.38 1.4 0.79", "144 InGa2 0.969 2.80 0.5 1.63", "145 In3 0.972 2.76 0.2 1.17", "146 InGa2Zn 0.995 1.76 0.8 1.69", "147 In3 0.986 1.81 1.1 0.99", "148 InGaZn 0.969 2.51 0.3 1.31", "149 GaZn2 0.979 1.94 0.5 0.70", "150 In2Ga 0.974 2.12 1.6 1.00", "151 InGaZn 0.978 2.10 0.3 0.78", "152 In2Zn 0.965 3.24 0.9 1.10", "153 InGaZn2 1.018 1.52 1.1 1.43", "154 In2Zn 0.968 2.53 1.4 0.17", "155 In2GaZn 0.996 1.77 0.7 1.17", "156 In2Ga 0.975 2.08 1.5 1.26", "157 InGaZn 0.977 2.25 0.6 1.82", "158 GaZn2 0.969 2.56 1.0 1.29", "159 InZn2 0.967 3.04 1.4 0.92", "160 In2Ga 0.971 2.16 0.4 1.25", "161 Ga2Zn 0.971 2.37 0.5 1.97", "162 GaZn2 0.975 2.21 3.1 0.00", "163 Ga2Zn 0.992 1.82 0.6 1.66", "164 In2Ga 0.969 2.65 0.4 2.07", "165 InGa2 1.006 1.63 1.2 1.46", "166 In2Ga 0.975 2.52 0.5 1.64", "167 In2GaZn 0.979 2.13 0.6 2.18"], "mean_eV": 1.21, "standard_deviation_eV": 0.39, "mean_by_metals_eV": {"InZn2": "0.73 at 3 sites", "In2Zn": "0.89 at 6 sites", "In2Zn2": "0.95 at 4 sites", "GaZn2": "0.96 at 10 sites", "InGaZn2": "1.01 at 7 sites", "In3Zn": "1.15 at 3 sites", "In3": "1.15 at 3 sites", "InGaZn": "1.25 at 18 sites", "Ga2Zn": "1.30 at 7 sites", "In2Ga": "1.34 at 17 sites", "In2GaZn": "1.53 at 5 sites", "InGa2": "1.53 at 8 sites"}}, "cell's_gap_eV": {"r²SCAN": 1.48, "HSE06": 2.58, "DD-PBE0": 4.12, "HISS": 3.45, "HSE06, relaxed": 2.63}, "lowest_at_charge_+1": [{"site": "O 162 (GaZn2)", "its_metals_in_the_perfect_film_(and_how_many_O_each_has)": "Ga at 1.80 Å (4 O), Zn at 1.82 Å (3 O), Zn at 1.89 Å (4 O)", "hydrogen_is": "a hydroxyl", "hydrogen": [{"nearest_O_Å": 0.975, "next_O_Å": 2.21, "between_those_O_Å": 3.06, "nearest_O's_metals": "Ga at 1.84 Å (4 O), Zn at 1.93 Å (4 O)", "Bader_charge_e": 0.62}], "H's_wavenumbers_cm⁻¹": [3578, 922, 697], "film's_change": {"furthest_move": "Zn by 3.15 Å", "move_over_0.5_Å": "1 Zn, 3 O and 1 In", "bonds_broken": "1 In–O and 3 Zn–O", "bonds_made": "3 Zn–O"}, "atoms_within_3.5_Å_xyz": "H 0.00 0.00 0.00; O -0.19 -0.80 -0.53; O -0.48 1.14 1.83; Zn -1.15 -1.98 0.67; Ga 1.27 -1.64 -1.26; O 2.40 1.34 0.18; O -0.61 -1.69 2.48; In 1.56 1.73 2.08; O 2.78 -1.67 -0.27; Ga -1.29 -0.04 3.02; O 1.51 -0.97 -2.96", "formation_energy_eV": {"r²SCAN": -1.44, "HSE06": -1.34, "DD-PBE0": -0.71, "HISS": -1.01, "HSE06, relaxed": -1.31}}, {"site": "O 154 (In2Zn)", "its_metals_in_the_perfect_film_(and_how_many_O_each_has)": "Zn at 1.83 Å (3 O), In at 2.15 Å (6 O), In at 2.20 Å (6 O)", "hydrogen_is": "a hydroxyl", "hydrogen": [{"nearest_O_Å": 0.967, "next_O_Å": 2.54, "between_those_O_Å": 2.93, "nearest_O's_metals": "Zn at 2.02 Å (5 O), In at 2.33 Å (6 O), In at 2.36 Å (6 O)", "Bader_charge_e": 0.59}], "H's_wavenumbers_cm⁻¹": [3747, 824, 667], "film's_change": {"furthest_move": "O by 1.38 Å", "move_over_0.5_Å": "1 O and 1 Zn", "bonds_broken": "1 Zn–O", "bonds_made": "2 Zn–O"}, "atoms_within_3.5_Å_xyz": "H 0.00 0.00 0.00; O -0.83 0.46 0.18; Zn -2.12 -1.07 0.48; O -0.66 -2.44 -0.22; In -1.20 2.27 -1.24; In -1.60 1.32 2.23; O -0.05 1.31 -2.78; O -0.72 -0.27 3.32; O 0.62 3.32 -0.87; O -2.18 2.64 0.64; Ga -1.66 -2.55 -1.73", "formation_energy_eV": {"r²SCAN": -1.28, "HSE06": -1.09, "DD-PBE0": -0.49, "HISS": -0.75, "HSE06, relaxed": -1.06}}], "lowest_H⁻_at_charge_−1,_from_187_starts": [{"hydrogen_is": "H on metal", "hydrogen": [{"nearest_O_Å": 2.732, "its_metals": "Ga at 1.54 Å (3 O)", "Bader_charge_e": -0.35}], "H's_wavenumbers_cm⁻¹": [2009, 664, 581], "film's_change": {"furthest_move": "O by 1.14 Å", "move_over_0.5_Å": "1 O", "bonds_broken": "1 Ga–O", "bonds_made": "1 In–O"}, "atoms_within_3.5_Å_xyz": "H 0.00 0.00 0.00; Ga 1.47 0.44 -0.14; O 2.17 -0.70 -1.50; Zn -0.21 2.75 -0.23; O -1.17 1.87 -1.76; O -0.02 2.34 1.59; O -0.63 -2.33 -1.51; O 1.52 2.05 -1.29; Ga 0.68 -1.39 -2.41; O 2.63 0.87 1.14; O 1.67 -2.48 0.53; Ga 0.39 1.75 -2.78; O 0.16 0.06 -3.40", "formation_energy_eV": {"r²SCAN": 0.35, "HSE06": 0.27, "DD-PBE0": -0.35, "HISS": -0.06, "HSE06, relaxed": 0.23}}, {"hydrogen_is": "H on metal", "hydrogen": [{"nearest_O_Å": 3.086, "its_metals": "Zn at 1.54 Å (3 O)", "Bader_charge_e": -0.39}], "H's_wavenumbers_cm⁻¹": [1820, 431, 412], "film's_change": {"furthest_move": "Zn by 0.79 Å", "move_over_0.5_Å": "1 Zn"}, "atoms_within_3.5_Å_xyz": "H 0.00 0.00 0.00; Zn -1.21 0.66 -0.69; O -0.94 2.13 -2.02; O -3.01 0.86 0.26; O -2.44 -0.10 -2.18", "formation_energy_eV": {"r²SCAN": 0.53, "HSE06": 0.35, "DD-PBE0": -0.23, "HISS": 0.13, "HSE06, relaxed": 0.32}}], "level_(+1/−1)_with_H⁻_alone_at_−1,_from_the_conduction_edge_eV": {"r²SCAN": 0.9, "HSE06": 0.8, "DD-PBE0": 0.18, "HISS": 0.47, "HSE06, relaxed": 0.77}, "methods_agree_on_its_sign": true, "lowest_hydroxyls_beside_two_trapped_electrons_at_charge_−1,_from_351_starts": [{"hydrogen_is": "a hydroxyl", "hydrogen": [{"nearest_O_Å": 0.966, "next_O_Å": 2.39, "between_those_O_Å": 2.77, "nearest_O's_metals": "Zn at 2.00 Å (3 O), In at 2.20 Å (5 O), In at 2.36 Å (6 O)", "Bader_charge_e": 0.56}], "trapped_electrons": {"of_the_highest_filled_level": "In with 3 O has 24% (and gains 0.76 e), Zn with 3 O has 18% (and gains 0.31 e)", "closest_of_those_metals": "In–Zn at 2.49 Å, against 3.01 in the perfect film"}, "H's_wavenumbers_cm⁻¹": [3745, 827, 669], "film's_change": {"furthest_move": "O by 2.14 Å", "move_over_0.5_Å": "9 O, 2 Zn, 2 In and 1 Ga", "bonds_broken": "6 In–O and 4 Zn–O", "bonds_made": "4 In–O and 2 Zn–O"}, "atoms_within_3.5_Å_xyz": "H 0.00 0.00 0.00; O 0.41 0.63 -0.61; O -2.22 -0.23 -0.86; Zn 1.57 1.76 0.56; O 1.52 -1.99 -0.50; O 2.20 0.17 1.43; In -1.16 1.27 -2.02; In 1.72 -0.61 -2.14; Zn -2.15 -1.95 -0.09; In 1.53 -1.92 1.63; O 0.02 -0.94 2.80; O 0.51 2.37 2.15; O -0.86 -3.17 0.66; O 0.65 1.08 -3.14", "formation_energy_eV": {"r²SCAN": -0.05, "HSE06": -0.47, "DD-PBE0": -1.11, "HISS": -0.85, "HSE06, relaxed": -0.49}, "notes": ["It came from the search at a single site, whose runs are in that one's record.", "The film doesn't go back once this form is undone, but in r²SCAN stays 0.50 eV over where it began, which could hide a gain of its own."]}, {"hydrogen_is": "a hydroxyl", "hydrogen": [{"nearest_O_Å": 0.978, "next_O_Å": 1.97, "between_those_O_Å": 2.92, "nearest_O's_metals": "In at 2.08 Å (4 O), In at 2.19 Å (6 O)", "Bader_charge_e": 0.61}], "trapped_electrons": {"of_the_highest_filled_level": "In with 3 O has 30% (and gains 0.89 e), Zn with 3 O has 16% (and gains 0.22 e)", "closest_of_those_metals": "In–Zn at 2.76 Å, against 5.42 in the perfect film"}, "H's_wavenumbers_cm⁻¹": [3493, 996, 662], "film's_change": {"furthest_move": "In by 2.07 Å", "move_over_0.5_Å": "1 In and 1 Zn", "bonds_broken": "2 In–O"}, "atoms_within_3.5_Å_xyz": "H 0.00 0.00 0.00; O 0.84 -0.38 -0.33; O -1.59 1.13 0.29; O -0.90 -0.99 2.23; In 1.86 1.29 -1.29; Zn -2.69 -0.31 -0.23; In 0.90 -2.26 -1.22; O 1.74 2.29 0.49; O -0.03 2.17 -1.95; Ga -1.26 2.68 -0.68; Ga 0.83 -0.85 2.90; In -1.45 1.18 2.53; O 0.68 1.00 3.08; O -2.42 -2.28 -0.32; O 0.14 -3.48 0.24", "formation_energy_eV": {"r²SCAN": 0.02, "HSE06": -0.31, "DD-PBE0": -0.76, "HISS": -0.34, "HSE06, relaxed": -0.34}}, {"hydrogen_is": "a hydroxyl", "hydrogen": [{"nearest_O_Å": 0.974, "next_O_Å": 1.76, "between_those_O_Å": 2.64, "nearest_O's_metals": "Zn at 1.95 Å (4 O), Zn at 1.97 Å (3 O)", "Bader_charge_e": 0.6}], "trapped_electrons": {"of_the_highest_filled_level": "In with 4 O has 22% (and gains 0.71 e), Zn with 3 O has 19% (and gains 0.35 e)", "closest_of_those_metals": "In–Zn at 2.61 Å, against 3.21 in the perfect film"}, "H's_wavenumbers_cm⁻¹": [3492, 1074, 700], "film's_change": {"furthest_move": "O by 2.61 Å", "move_over_0.5_Å": "3 O, 1 Ga, 2 Zn and 1 In", "bonds_broken": "3 In–O, 2 Ga–O and 2 Zn–O", "bonds_made": "1 Ga–O and 2 Zn–O"}, "atoms_within_3.5_Å_xyz": "H 0.00 0.00 0.00; O -0.44 -0.52 -0.70; O -0.13 1.02 1.43; Zn -1.44 0.71 -1.87; Zn 0.54 -2.16 -1.10; In -1.06 -0.59 2.43; In -1.23 2.54 0.52; O 1.96 -2.12 0.23; O -2.87 1.44 -0.46; In 1.58 2.10 2.00; O 1.13 -1.51 2.76; O 3.00 0.56 1.58; Ga 2.67 -1.25 1.78", "formation_energy_eV": {"r²SCAN": 0.11, "HSE06": -0.14, "DD-PBE0": -0.67, "HISS": -0.31, "HSE06, relaxed": -0.18}, "notes": ["The film doesn't go back once this form is undone, but in r²SCAN stays 0.47 eV over where it began, which could hide a gain of its own."]}, {"hydrogen_is": "a hydroxyl", "hydrogen": [{"nearest_O_Å": 0.995, "next_O_Å": 1.71, "between_those_O_Å": 2.66, "nearest_O's_metals": "Ga at 1.88 Å (4 O), Zn at 2.14 Å (4 O)", "Bader_charge_e": 0.63}], "trapped_electrons": {"of_the_highest_filled_level": "In with 3 O has 50% (and gains 1.05 e)"}, "H's_wavenumbers_cm⁻¹": [3146, 1242, 800], "film's_change": {"furthest_move": "In by 4.30 Å", "move_over_0.5_Å": "1 In, 2 Zn and 4 O", "bonds_broken": "4 In–O and 4 Zn–O", "bonds_made": "2 In–O, 1 Ga–O and 4 Zn–O"}, "atoms_within_3.5_Å_xyz": "H 0.00 0.00 0.00; O 0.55 -0.19 0.81; O -0.41 0.50 -1.58; Ga 2.26 -0.54 0.13; Zn -0.24 1.36 2.06; Ga 1.17 0.43 -2.52; O 2.53 0.66 -1.26; O -1.67 2.16 1.04; Ga -1.89 0.64 -2.57; Ga -1.35 2.95 -0.61; O 0.38 3.21 -1.08; O 0.91 -1.35 -3.07", "formation_energy_eV": {"r²SCAN": 0.11, "HSE06": -0.2, "DD-PBE0": -0.57, "HISS": -0.07, "HSE06, relaxed": -0.22}, "notes": ["The film doesn't go back once this form is undone, but in r²SCAN stays 2.96 eV over where it began, which could hide a gain of its own."]}], "that_level_with_the_lower_of_H⁻_and_a_hydroxyl_beside_two_trapped_electrons_eV": {"r²SCAN": 0.7, "HSE06": 0.43, "DD-PBE0": -0.2, "HISS": 0.08, "HSE06, relaxed": 0.41}, "methods_agree_on_that_one's_sign": false, "notes": ["The defect was undone at 59 minima of charge +1, and the film gained under 0.05 eV at each."], "run_times": ["rough r²SCAN relaxations of a search, in our DFT code, 171 runs (168 to 169 atoms): 187 to 3,210 s each on 4 vCPUs (AMD EPYC, Intel Xeon).", "r²SCAN single points at the search's sites, with the search for lower states, in our DFT code, 4 runs (169 atoms): 98 to 128 s each on one H200.", "r²SCAN relaxation and single point, in our DFT code, 5 runs (169 atoms): 12 to 20 s each on one H200.", "single points in HSE06, DD-PBE0, HISS, with the search for lower states, in our DFT code, 14 runs (168 to 169 atoms): 41 to 56 s each on one H200.", "HSE06 relaxation and single point, in our DFT code, 6 runs (168 to 169 atoms): 23 to 29 s each on one H200.", "r²SCAN relaxation and single point, in our DFT code, 6 runs (168 to 169 atoms): 188 to 635 s each on 8 vCPUs (AMD EPYC, Intel Xeon).", "rough r²SCAN relaxations of a search, in our DFT code (168 atoms): 61 s on 8 vCPUs (AMD EPYC).", "single points in r²SCAN, HSE06, DD-PBE0, HISS, with the search for lower states, in our DFT code (168 atoms): 151 s on one H200.", "single points in HSE06, with the search for lower states, in our DFT code (168 atoms): 49 s on one H200.", "the whole cell's rough r²SCAN force constants, by finite differences, in our DFT code, 12 runs (169 atoms): 128 to 172 s each on one H200.", "r²SCAN saddle search and single point, in our DFT code, 8 runs (169 atoms): 15 to 21 s each on one H200.", "HSE06 saddle search and single point, in our DFT code, 8 runs (169 atoms): 35 to 74 s each on one H200.", "the molecule H₂ in each method, in our DFT code (2 atoms): 55 s on one H200.", "r²SCAN saddle search and single point, in our DFT code, 5 runs (169 atoms): 246 to 460 s each on 8 vCPUs (AMD EPYC, Intel Xeon).", "single points in HSE06, DD-PBE0, HISS, with the search for lower states, in our DFT code, 8 runs (169 atoms): 46 to 75 s each on one H100.", "HSE06 saddle search and single point, in our DFT code, 5 runs (169 atoms): 35 to 46 s each on one H100.", "the whole cell's rough r²SCAN force constants, by finite differences, in our DFT code, 5 runs (169 atoms): 157 to 189 s each on one H100.", "r²SCAN force constants by finite differences, in our DFT code, 5 runs (169 atoms): 11 to 19 s each on one H200.", "HSE06 relaxation and single point, in our DFT code, 3 runs (169 atoms): 28 to 32 s each on one H100.", "r²SCAN force constants by finite differences, in our DFT code, 3 runs (169 atoms): 630 to 1,376 s each on 8 vCPUs (Intel Xeon)."]}